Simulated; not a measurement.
{"formula": "LaCeO2S", "space_group": "P3m1", "property": "effective masses", "method": {"name": "r²SCAN without spin–orbit coupling or phonons, as the bare bands' conductivity masses, averaged over each edge's carriers at 300 K", "program": "The DFT code and BoltzTraP2 26.3.1"}, "notes": ["A carrier's mass is the harmonic mean over directions.", "The distance to the next band is the least at one k-point, among the states within 0.1 eV of the edge.", "The masses are averaged over magnetic domains.", "A density-of-states mass is that of one band with both spins which would hold as many carriers.", "The moments are held in their order, which a real crystal may have lost at 300 K. Another order, even of nearly the same energy, can halve or double a heavy mass.", "Values are capped at 50 mₑ. A heavier mass is only rough, and the interpolation's noise can make it far too light.", "Coordinates of k are in the reciprocal axes of the conventional cell.", "The remaining notes are on the crystal's structure and ground state.", "r²SCAN leaves the 4f electron of trivalent Ce at the Fermi level, which can make an insulator a metal. A partly filled 4f shell has several states in r²SCAN, and a calculation can end in one that is up to 0.1 eV per atom above the lowest.", "Beside the open 4f shell of trivalent Ce, Eu or Yb, the gap in r²SCAN usually opens at the 4f levels, and was 4 to 8 times too narrow in our tests on five oxides.", "r²SCAN can choose the wrong magnetic order, or give one to a crystal that really has none."], "caution": "Some of these results are doubtful; see the notes after them.", "structure": {"cell": {"a": 4.027, "c": 6.925}, "sites": [["La", "1a", 0, 0, 0], ["Ce", "1b", "1/3", "2/3", 0.4379], ["O", "1a", 0, 0, 0.3489], ["O", "1b", "1/3", "2/3", 0.0928], ["S", "1c", "2/3", "1/3", 0.7149]], "relaxed_in": "r²SCAN", "starting_structure": "a calculated one from the Open Quantum Materials Database"}, "values": {"electron_mass_mₑ": 3.0, "electron_masses_by_direction_mₑ": {"in the ab plane": 3.1, "along c": 2.8}, "electron_density_of_states_mass_mₑ": 2.7, "effective_density_of_conduction_states_at_300_K_per_cm3": 1.1e+20, "conduction_bottom_at": "K", "distance_to_the_next_conduction_band_of_its_spin_eV": 0.34, "distance_to_the_conduction_bottom_of_the_other_spin_eV": 0.26, "hole_mass_mₑ": 48, "hole_masses_by_direction_mₑ": {"in the ab plane": 34, "along c": "over 50"}, "hole_density_of_states_mass_mₑ": 19, "effective_density_of_valence_states_at_300_K_per_cm3": 2.1e+21, "valence_top_at": "near k = (0.33, 0.33, 0.5)", "distance_to_the_next_valence_band_of_its_spin_eV": 2.58, "distance_to_the_valence_top_of_the_other_spin_eV": 2.6}, "ground_state": {"method": "r²SCAN", "program": "dft", "energy_above_hull_meV_per_atom": 1, "magnetic_order": "ferromagnetic", "kind_of_order_is_decided_in_this_method": false}, "notes_on_the_results": {"notes": ["The valence band comes within 0.02 eV of its top at K too.", "Holes, whose edge lies at a point near k = (0.33, 0.33, 0.5): 34.2 mₑ in the ab plane and 300 along c, with a harmonic mean of 48.5. Their band comes within 0.02 eV of that edge at K, where the gap counts as direct. Their density-of-states mass, that of one band with both spins which would hold as many carriers as all their valleys do, is 18.9 mₑ. At the edge's own wavevector, the next band of its spin lies 3.19 eV lower. Among the states within 0.1 eV of the edge, that vertical distance falls to about 2.58 eV. The other spin's edge lies about 2.60 eV lower.", "HSE06 puts the valence top at Γ, so the holes' masses may differ from these.", "The gap of these bands, 0.54 eV, is well under HSE06's, 2.68, so their edges may be other states than the real ones, or have other shapes.", "The conduction band may be cerium's 4f, which r²SCAN misplaces.", "The remaining notes are on the crystal's structure and ground state.", "The magnetic order is undecided, since an order that lay near or below parallel spins in rougher runs has no final run on this structure."], "on_the_method": {"known_error": "We have no test on magnets or on bands as narrow as its electrons' and holes', whose masses depend strongly on the functional, and whose real carriers often hop as small polarons."}}, "run_times": {"this_property": ["r²SCAN single point with band energies, 4 runs (5 atoms, 405 k-points, spin-polarised): from 3.1 min (bands at 286 k-points) to 5.5 min (bands at 320 k-points) on 16 vCPUs (Intel Xeon), summing to 16 min.", "r²SCAN single point with band energies, 2 runs (5 atoms, 405 k-points, spin-polarised): 13 min (bands at 44 k-points) and 14 min (bands at 1 k-point) on 4 vCPUs (Intel Xeon).", "BoltzTraP2, band interpolation and Boltzmann transport (5 atoms, 5 bands, 431 irreducible k-points): 9 s on 4 vCPUs (AMD EPYC).", "Together these used 6.2 vCPU-hours."]}}